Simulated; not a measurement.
{"title": "HF adding across the Si–O back bond of (*O)(*Si)(*SiH)SiF, with H₂O as the proton's relay, on Si(100)-(2×1), with one H on each dimer atom", "sort": "addition across a back bond", "process": "chemical etching, by neutral molecules or atoms in a vacuum, with no ions, light or solvent", "equation": "(*O)(*Si)(*SiH)SiF + HF(g) + H₂O(g) → (*Si)(*SiH)SiF₂···*OH + H₂O(g)", "notation": "A star marks an atom that is bound to the rest of the solid, a dot a dangling bond, and (g) one molecule or atom in the gas.", "surface": "Si(100)-(2×1), with one H on each dimer atom. An O atom was put into one of the reacting atom's bonds to the solid. On the reacting Si atom, F took the place of H.", "molecules": ["HF, hydrogen fluoride", "H₂O, water"], "series": [{"series": "A molecule breaks one of a surface atom's bonds (the etchant: HF; the surface: Si(100)-(2×1), with one H on each dimer atom; the site: 1; the bond: to *O (a back bond); the atom's end groups: F; the atom's bonds to the solid: 3; the O atoms in its back bonds: 1)", "what_changes": "the proton's relay", "here": "H₂O"}, {"series": "A molecule breaks one of a surface atom's bonds (the etchant: HF; the proton's relay: H₂O; the surface: Si(100)-(2×1), with one H on each dimer atom; the site: 1; the atom's end groups: F; the atom's bonds to the solid: 3; the O atoms in its back bonds: 1; the kind of bond: one to the solid)", "what_changes": "the bond", "here": "to *O (a back bond)"}, {"series": "A molecule breaks one of a surface atom's bonds (the etchant: HF; the proton's relay: H₂O; the surface: Si(100)-(2×1), with one H on each dimer atom; the site: 1; the bond: to *O (a back bond); the atom's end groups: F; the atom's bonds to the solid: 3)", "what_changes": "the O atoms in its back bonds", "here": "1"}], "method": {"slab": "The slab was cut from the bulk crystal, with 7 atomic layers and an H-capped back. The lowest 2 layers and their H are held. For this record DFT relaxed all but the 32 held atoms of the slab's 81 (Si₅₆H₂₃OF), in a periodic cell of 10.87 by 10.87 Å at 90° (1.18 nm²) that is 25 Å high. The cell's sides and the held atoms' places were set beforehand, with our DFT code, another plane-wave PAW code.", "dft": "Plane-wave PAW DFT in VASP 6.6.1, with a cutoff of 500 eV, a 2×2 mesh of k-points shifted from Γ by 0.5 and 0.5 of a step, Gaussian smearing of 0.01 eV and a dipole correction. Each gas is one molecule in a box, at the same cutoff. The PAW datasets are VASP's F_GW_new, H_GW, O_GW_new and Si, whose projectors are applied in real space on slabs. Structures were converged on r²SCAN+rVV10's own forces, to 0.03 eV/Å unless a doubt says otherwise, by our optimiser, in which a learned potential only chooses the next point. Each energy is then a single point from a fresh start, with its total moment held at a whole number. Where a closed shell on a slab had orbitals that polarise easily, or a narrow gap, a start with opposed moments was tried too, and a triplet if that won, if the gap was narrow or, in r²SCAN+rVV10, if one atom had filled and empty levels close together. A molecule with a small gap was tried at other total moments. Other methods began from r²SCAN+rVV10's moments, and on a slab kept an open shell's total. The lowest state is given, and that search can miss a lower one. The values in HSE06-D3(BJ), rev-vdW-DF2 and RPBE are such single points on r²SCAN+rVV10's structures, and not those methods' own minima or saddles. RPBE has no dispersion term, so can put a state that dispersion binds, as it does a large adsorbed molecule, far too high. Short launches in RPBE start each run, seed its spins, and print the charges of r²SCAN+rVV10's orbitals, which they then hold still. Their energies and forces, of which VASP can warn, aren't used. HSE06's exact exchange is on VASP's coarser grid (PRECFOCK = Fast), which by an estimate puts about 1% of such cases off by 0.02 to 0.05 eV, or over 10% of a small value.", "search": "Paths were searched with the potential PET-MAD (PET-MAD-S 1.6, learned from r²SCAN without spin), with D3(BJ) added. From 1 choice of reacting atoms it relaxed 165 poses with the bonds half made, tried to climb from 15 of them to saddles, and drove the bonds from 16 other starts, and found 30 paths, repeats included. 5 of the lowest paths were then tried in DFT. The record gives one that runs downhill from the gas if there is one, and otherwise the lowest, preferring those without side reactions. Each saddle has a negative curvature in DFT, and was followed down on both sides. A lower path, or another reaction altogether, may exist. Any barrier between the gas and the path's start wasn't searched for in DFT. Beside those counts, a second search from 26 new starts, with another learned potential, offered DFT two further paths. The lowest product was also sought by a second search, from new starts. Adsorbed forms were then sought again, by 234 relaxations on PET-MAD, this time also keeping those in which a proton passes to a base. DFT relaxed none of the new forms.", "clusters": "A value “on a cluster” is the slab's in HSE06-D3(BJ), plus the named method's less HSE06-D3(BJ)'s on H12F2O2Si4, which is cut from each structure around the reacting atoms, with H on its 8 cut bonds. A gas is its own cluster. Those runs are PySCF's, all-electron and scalar-relativistic (X2C), with density fitting and no counterpoise correction. The functionals are in x2c-TZVPPall with added diffuse functions, and the VV10 and rVV10 terms are evaluated on densities that were converged without them. CCSD(T) is on restricted Hartree–Fock orbitals in x2c-TZVPPall, with a frozen core, and without the empty natural orbitals that MP2 and HSE06 hardly fill. MP2 adds those orbitals and the step to x2c-QZVPPall with diffuse functions, without extrapolating. Whatever the cluster leaves out, such as most of a molecule's binding by dispersion, stays the hybrid's. As a test of the cut, the change from r²SCAN+rVV10 to HSE06-D3(BJ) in the barrier differs by 0.01 eV between cluster and slab, or 1% of that value. In six steps of deposition, ωB97M-V's values on a cluster lay a mean 0.07 eV (6%) from its values on the whole slab in our DFT code, mostly binding more, and 0.19 eV (25%) for one adsorption.", "zero_point_terms": "They are harmonic, from the vibrations of 12 atoms at and around the reacting bonds, with all the others held. DFT's are from central differences of 0.03 Å, which soften the turning of an X–H, so that a free H₂'s or HF's reads up to about 200i cm⁻¹. "}, "known_errors": ["Where 17 saddles from the same search were set against experiments, mostly for small molecules on silicon and metals, r²SCAN+rVV10's energy from the gas was off by 0.38 eV on average (70% of their mean size), and too low in 16. Against seven measured activation energies of eliminations from silanes, halodisilanes and germanes in the gas, r²SCAN+rVV10 with zero-point terms was off by 0.18 eV on average (8%), and missed our mark on the changes between like reactions (0.28 eV off, or about 100% of their mean size). On those molecules ωB97M-V (7%) and CCSD(T) (5%) met our marks. The highest step of one atom's removal didn't predict the measured activation energies of eight whole etches of Si and SiO₂, and missed our mark. Three of those, all by halogens or their atoms, had a stage for which no path to a stable product was found, and the other five were off by 0.8 eV on average (about 80%). These checks, and any counts of repeated searches, are from calculations in our DFT code, another code. The quickest 26 of 28 steps that were searched afresh in both codes had the same sort of outcome, though in one a search found only a part of the path. Their r²SCAN+rVV10 barriers and other energies differed by a mean 0.018 eV (under 2%), and by at most 0.05 eV but for two reaction energies (0.13 and 0.28 eV), whose searches probably found different products. The other 2 weren't compared.", "In a random 44 steps with a whole barrier, a harder search from another seed moved that by a mean 0.04 eV (3%), and lowered no highest saddle by over 0.05 eV, but in two it found only a barrier 0.3 or 0.5 eV (5 or 48%) higher. Of eight with a partial or stray path, it lowered one by 1.05 eV (75% of those barriers' mean). Of 11 with no barrier, it gave a saddle in one. ", "Energies are electronic ones, extrapolated to no smearing, with no zero-point, thermal or entropy terms and no spin–orbit coupling. They hold for this slab and coverage, and the slab's size wasn't varied for this case.", "A lower adsorbed form may still lie nearby. "], "doubts": ["This is the flat monohydride, whereas a wafer that was last cleaned in HF is rougher and richer in H."], "reacting_bonds": {"mechanism_searched": "The reacting Si atom gains F, and its O gains H. The proton goes by way of H₂O, which takes it and gives up one of its own. The learned potential found no product in which those two stay apart, so they may keep a dative bond (···).", "site_and_mechanism": "by a relay", "bonds_to_form": ["Si49–F82", "O84–H83", "O80–H85"], "bonds_to_break": ["F82–H83", "O84–H85"], "bonds_free_to_break_or_stay": ["Si49–O80"]}, "outcome": "One saddle was found on the path. The step's largest rise is from the path's start to the products apart.", "values": [{"quantity": "barrier", "definition": "The energy of the saddle less that of the path's start.", "eV": {"r²SCAN+rVV10": 0.66, "CCSD(T) on a cluster": 0.9, "HSE06-D3(BJ)": 0.78, "rev-vdW-DF2": 0.62, "RPBE": 0.87, "ωB97M-V on a cluster": 0.81}, "agreement": "The slab's 3 methods with dispersion span 0.16 eV, or 24% of r²SCAN+rVV10's value.", "zero_point_term_to_add_eV": {"r²SCAN+rVV10": -0.03}}, {"quantity": "saddle's energy from the gas", "definition": "The energy of the saddle less that of the reactants apart. It's negative where the saddle lies below the gas's level.", "eV": {"r²SCAN+rVV10": -0.3, "CCSD(T) on a cluster": 0.14, "HSE06-D3(BJ)": -0.04, "rev-vdW-DF2": -0.24, "RPBE": 0.59, "ωB97M-V on a cluster": -0.03}, "agreement": "The slab's 3 methods with dispersion agree on the sign, and span 0.26 eV, or 87% of r²SCAN+rVV10's value. RPBE, without dispersion, has the opposite sign to r²SCAN+rVV10. CCSD(T) on a cluster has the opposite sign to r²SCAN+rVV10.", "zero_point_term_to_add_eV": {"r²SCAN+rVV10": 0.14}}, {"quantity": "reverse barrier", "definition": "The energy of the saddle less that of the path's end.", "eV": {"r²SCAN+rVV10": 0.14, "CCSD(T) on a cluster": 0.24, "HSE06-D3(BJ)": 0.2, "rev-vdW-DF2": 0.15, "RPBE": 0.21, "ωB97M-V on a cluster": 0.23}, "agreement": "The slab's 3 methods with dispersion span 0.06 eV, or 43% of r²SCAN+rVV10's value.", "zero_point_term_to_add_eV": {"r²SCAN+rVV10": -0.02}}, {"quantity": "largest rise", "definition": "Each method's own largest rise from one state to a later one, between the reactants and the products, among the states that it calculated. In r²SCAN+rVV10 it's from the path's start to the products apart. In r²SCAN+rVV10 its surface after the step lies 0.25 eV above the lowest product found, so a better way to the gas may need up to that much less.", "eV": {"r²SCAN+rVV10": 1.31, "CCSD(T) on a cluster": 1.36, "HSE06-D3(BJ)": 1.33, "rev-vdW-DF2": 1.2, "RPBE": 1.01, "ωB97M-V on a cluster": 1.3}, "agreement": "The slab's 3 methods with dispersion span 0.13 eV, or 10% of r²SCAN+rVV10's value.", "zero_point_term_to_add_eV": {"r²SCAN+rVV10": -0.08}}, {"quantity": "adsorption energy", "definition": "The energy of the path's start less that of the reactants apart. It's negative where the gas binds, before it reacts. Only places near the reacting sites were searched.", "eV": {"r²SCAN+rVV10": -0.97, "CCSD(T) on a cluster": -0.76, "HSE06-D3(BJ)": -0.82, "rev-vdW-DF2": -0.86, "RPBE": -0.28, "ωB97M-V on a cluster": -0.83}, "agreement": "The slab's 3 methods with dispersion agree on the sign, and span 0.15 eV, or 15% of r²SCAN+rVV10's value. RPBE, without dispersion, has the same sign as r²SCAN+rVV10.", "zero_point_term_to_add_eV": {"r²SCAN+rVV10": 0.17}}, {"quantity": "reaction energy", "definition": "The energy of the products apart less that of the reactants apart. It's negative where the step releases energy. The surface after was relaxed from this path's end, and may not be in its lowest form.", "eV": {"r²SCAN+rVV10": 0.35, "CCSD(T) on a cluster": 0.59, "HSE06-D3(BJ)": 0.51, "rev-vdW-DF2": 0.34, "RPBE": 0.73, "ωB97M-V on a cluster": 0.46}, "agreement": "The slab's 3 methods with dispersion agree on the sign, and span 0.17 eV, or 49% of r²SCAN+rVV10's value. RPBE, without dispersion, has the same sign as r²SCAN+rVV10.", "zero_point_term_to_add_eV": {"r²SCAN+rVV10": 0.1}}, {"quantity": "reaction energy to the lowest product found", "definition": "The same equation's energy, to the lowest product of a separate search over sites and conformers, which a learned potential proposed and DFT relaxed. No path to that product was calculated. This case's series take this value. Its route or site: by a relay. In it Si49 is bonded to F82, F81, O80, Si41 and Si52; O80 is bonded to H85, Si48 and Si49; F82 is bonded to Si49; H85 is bonded to O80.", "eV": {"r²SCAN+rVV10": 0.1, "HSE06-D3(BJ)": 0.23, "rev-vdW-DF2": 0.13, "RPBE": 0.55}, "agreement": "The slab's 3 methods with dispersion agree on the sign, and span 0.13 eV. RPBE, without dispersion, has the same sign as r²SCAN+rVV10."}, {"quantity": "reaction energy before anything leaves", "definition": "The energy of the path's end less that of the reactants apart.", "eV": {"r²SCAN+rVV10": -0.45, "CCSD(T) on a cluster": -0.1, "HSE06-D3(BJ)": -0.23, "rev-vdW-DF2": -0.39, "RPBE": 0.38, "ωB97M-V on a cluster": -0.25}, "agreement": "The slab's 3 methods with dispersion agree on the sign, and span 0.22 eV, or 49% of r²SCAN+rVV10's value. RPBE, without dispersion, has the opposite sign to r²SCAN+rVV10.", "zero_point_term_to_add_eV": {"r²SCAN+rVV10": 0.17}}, {"quantity": "desorption energy of what leaves", "definition": "The energy of the products apart less that of the path's end. It includes the surface's relaxation afterwards, and no barrier to it was searched for. In r²SCAN+rVV10 its surface after the step lies 0.25 eV above the lowest product found, so a better way to the gas may need up to that much less.", "eV": {"r²SCAN+rVV10": 0.79, "CCSD(T) on a cluster": 0.69, "HSE06-D3(BJ)": 0.74, "rev-vdW-DF2": 0.73, "RPBE": 0.35, "ωB97M-V on a cluster": 0.71}, "agreement": "The slab's 3 methods with dispersion agree on the sign, and span 0.06 eV, or 8% of r²SCAN+rVV10's value. RPBE, without dispersion, has the same sign as r²SCAN+rVV10.", "zero_point_term_to_add_eV": {"r²SCAN+rVV10": -0.07}}], "rate_constants": {"about": "log₁₀ of rates in s⁻¹ over one saddle at one site, by harmonic transition-state theory. Each takes its method's energies, and r²SCAN+rVV10's quantum vibrations of the atoms that the zero-point terms cover, with those under 50 cm⁻¹ raised to that. The spread is that of the methods with dispersion. It isn't the whole error, since tunnelling, other paths, anharmonic motion and the other atoms' entropy are left out. None is given where a barrier is too low for the theory, or from a molecule that the method binds by under 3kT. They haven't been checked against measurements, and aren't rates of growth or etching.", "tables": [{"of": "From the path's start over the saddle. The molecule can desorb instead, so this doesn't rank gases by how readily they react. The products lie above this saddle, so the whole step can be far slower.", "rates": [{"celsius": 25, "log10_per_second": {"r²SCAN+rVV10": 0.8, "CCSD(T) on a cluster": -3.3, "HSE06-D3(BJ)": -1.2, "rev-vdW-DF2": 1.5, "RPBE": -2.8, "ωB97M-V on a cluster": -1.6}, "spread_in_decades": 4.8}, {"celsius": 250, "log10_per_second": {"r²SCAN+rVV10": 5.2, "CCSD(T) on a cluster": 2.8, "HSE06-D3(BJ)": 4.0, "rev-vdW-DF2": 5.6, "RPBE": null, "ωB97M-V on a cluster": 3.8}, "spread_in_decades": 2.8}, {"celsius": 600, "log10_per_second": {"r²SCAN+rVV10": 7.4, "CCSD(T) on a cluster": 6.0, "HSE06-D3(BJ)": 6.7, "rev-vdW-DF2": 7.7, "RPBE": null, "ωB97M-V on a cluster": 6.6}, "spread_in_decades": 1.7}]}, {"of": "Backwards from the path's end over the saddle. The molecule can desorb instead, so this doesn't rank gases by how readily they react.", "rates": [{"celsius": 25, "log10_per_second": {"r²SCAN+rVV10": 9.6, "CCSD(T) on a cluster": 8.0, "HSE06-D3(BJ)": 8.8, "rev-vdW-DF2": 9.5, "RPBE": 8.4, "ωB97M-V on a cluster": 8.3}, "spread_in_decades": 1.6}, {"celsius": 250, "log10_per_second": {"r²SCAN+rVV10": 10.4, "CCSD(T) on a cluster": 9.5, "HSE06-D3(BJ)": 9.9, "rev-vdW-DF2": 10.3, "RPBE": 9.7, "ωB97M-V on a cluster": 9.6}, "spread_in_decades": 0.9}, {"celsius": 600, "log10_per_second": {"r²SCAN+rVV10": 10.7, "CCSD(T) on a cluster": 10.2, "HSE06-D3(BJ)": 10.4, "rev-vdW-DF2": 10.7, "RPBE": 10.3, "ωB97M-V on a cluster": 10.3}, "spread_in_decades": 0.5}]}]}, "states": {"about": "All of these are r²SCAN+rVV10's, unless a key names another method. An atom's number is its place in the cell, and a bonded neighbour is any atom within about 1.3 times the sum of the covalent radii, which at a saddle can be a mere contact. Energies count from the surface before the step, with any arriving gas far away. An imaginary wavenumber is from DFT's curvature along a direction that the optimiser's model gave, so its size is roughly a lower limit. Stiff vibrations are the harmonic ones above 1300 cm⁻¹, of the atoms around the reacting bonds alone. A slab's gap and edges are those of the whole thin slab at its k-points, surface states and underside included, so they aren't the material's own. Those points omit Γ, so they can overstate even the slab's gap, and serve only to compare states. Where a molecule has no bound empty level, its LUMO is a state of its box. The dipole is the whole cell's, and is positive where its positive end is on top. Bader's charges are left out where their basins were doubtful, and on a slab with covalent bonds between like atoms, where their signs can mislead. Hirshfeld's are on another scale, and are usually several times smaller. ", "in_order": [{"state": "the surface before the step", "is": "a minimum", "lengths_Å": {"Si49–O80": 1.63}, "stiff_vibrations_per_cm": [2158], "bonded_neighbours_Å": {"Si49": "F81 1.60, O80 1.63, Si41 2.34, Si52 2.40", "O80": "Si49 1.63, Si48 1.66"}, "hirshfeld_charges_e": {"Si49": 0.32, "O80": -0.3}, "gap_eV": {"r²SCAN+rVV10": 1.85, "HSE06-D3(BJ)": 2.28}, "band_edges_from_the_vacuum_eV": {"r²SCAN+rVV10": {"highest_filled": -5.55, "lowest_empty": -3.7}, "HSE06-D3(BJ)": {"highest_filled": -5.82, "lowest_empty": -3.54}}, "dipole_e_Å": -0.13, "angles_deg": {"Si49–O80–Si48": 131}}, {"state": "the first arriving gas", "is": "a molecule of HF", "lengths_Å": {"F82–H83": 0.92}, "stiff_vibrations_per_cm": [4055], "bonded_neighbours_Å": {"F82": "H83 0.92", "H83": "F82 0.92"}, "hirshfeld_charges_e": {"F82": -0.22, "H83": 0.22}, "homo_lumo_gap_eV": {"r²SCAN+rVV10": 9.72, "HSE06-D3(BJ)": 10.73}}, {"state": "the second arriving gas", "is": "a molecule of H₂O", "lengths_Å": {"O84–H85": 0.96}, "stiff_vibrations_per_cm": [1629, 3778, 3882], "bonded_neighbours_Å": {"O84": "H85 0.96, H86 0.96", "H85": "O84 0.96"}, "hirshfeld_charges_e": {"O84": -0.31, "H85": 0.15}, "homo_lumo_gap_eV": {"r²SCAN+rVV10": 7.19, "HSE06-D3(BJ)": 7.95}}, {"state": "the path's start", "is": "a minimum", "energy_eV": -0.97, "lengths_Å": {"Si49–F82": 3.12, "O84–H83": 1.55, "O80–H85": 2.04, "F82–H83": 0.97, "O84–H85": 0.97, "Si49–O80": 1.65}, "stiff_vibrations_per_cm": [1646, 2182, 3037, 3649, 3793], "bonded_neighbours_Å": {"Si49": "F81 1.61, O80 1.65, Si41 2.34, Si52 2.39", "O80": "Si49 1.65, Si48 1.68", "F82": "H83 0.97", "H83": "F82 0.97", "O84": "H86 0.96, H85 0.97", "H85": "O84 0.97"}, "hirshfeld_charges_e": {"Si49": 0.31, "O80": -0.29, "F82": -0.21, "H83": 0.12, "O84": -0.21, "H85": 0.14}, "gap_eV": {"r²SCAN+rVV10": 1.84, "HSE06-D3(BJ)": 2.27}, "dipole_e_Å": -0.06}, {"state": "the saddle", "is": "a saddle", "energy_eV": -0.3, "lengths_Å": {"Si49–F82": 1.83, "O84–H83": 1.04, "O80–H85": 1.41, "F82–H83": 1.45, "O84–H85": 1.09, "Si49–O80": 1.72}, "angles_deg": {"H83–F82–Si49": 103, "O80–Si49–F82": 87, "F82–H83–O84": 149, "H85–O84–H83": 92, "O84–H85–O80": 156, "Si49–O80–H85": 104}, "imaginary_wavenumber_per_cm": 281, "stiff_vibrations_per_cm": [1394, 1578, 1647, 1965, 2153, 2639, 3721], "bonded_neighbours_Å": {"Si49": "F81 1.63, F82 1.83, O80 1.72, Si52 2.42, Si41 2.47", "O80": "Si48 1.70, Si49 1.72", "F82": "Si49 1.83", "H83": "O84 1.04", "O84": "H86 0.97, H83 1.04, H85 1.09", "H85": "O84 1.09"}, "hirshfeld_charges_e": {"Si49": 0.31, "O80": -0.26, "F82": -0.2, "H83": 0.14, "O84": -0.11, "H85": 0.13}, "gap_eV": {"r²SCAN+rVV10": 1.79, "HSE06-D3(BJ)": 2.22}, "dipole_e_Å": 0.26}, {"state": "the path's end", "is": "a minimum", "energy_eV": -0.45, "lengths_Å": {"Si49–F82": 1.68, "O84–H83": 0.97, "O80–H85": 1.04, "F82–H83": 2.46, "O84–H85": 1.48, "Si49–O80": 1.8}, "stiff_vibrations_per_cm": [1395, 1598, 2149, 2375, 3669, 3769], "bonded_neighbours_Å": {"Si49": "F81 1.62, F82 1.68, O80 1.80, Si52 2.42, Si41 2.52", "O80": "H85 1.04, Si48 1.75, Si49 1.80", "F82": "Si49 1.68", "H83": "O84 0.97", "O84": "H83 0.97, H86 0.97", "H85": "O80 1.04"}, "hirshfeld_charges_e": {"Si49": 0.33, "O80": -0.2, "F82": -0.23, "H83": 0.18, "O84": -0.18, "H85": 0.12}, "gap_eV": {"r²SCAN+rVV10": 1.73, "HSE06-D3(BJ)": 2.16}, "dipole_e_Å": 0.13}, {"state": "the surface after the step", "is": "a minimum", "lengths_Å": {"Si49–F82": 1.67, "O80–H85": 0.98, "Si49–O80": 1.85}, "stiff_vibrations_per_cm": [2155, 3574], "bonded_neighbours_Å": {"Si49": "F81 1.61, F82 1.67, O80 1.85, Si52 2.41, Si41 2.55", "O80": "H85 0.98, Si48 1.81, Si49 1.85", "F82": "Si49 1.67", "H85": "O80 0.98"}, "hirshfeld_charges_e": {"Si49": 0.34, "O80": -0.18, "F82": -0.23, "H85": 0.17}, "gap_eV": {"r²SCAN+rVV10": 1.77, "HSE06-D3(BJ)": 2.2}, "band_edges_from_the_vacuum_eV": {"r²SCAN+rVV10": {"highest_filled": -5.56, "lowest_empty": -3.78}, "HSE06-D3(BJ)": {"highest_filled": -5.83, "lowest_empty": -3.62}}, "dipole_e_Å": -0.17}, {"state": "the leaving gas", "is": "a molecule of H₂O", "lengths_Å": {"O84–H83": 0.96}, "stiff_vibrations_per_cm": [1628, 3779, 3883], "bonded_neighbours_Å": {"H83": "O84 0.96", "O84": "H86 0.96, H83 0.96"}, "hirshfeld_charges_e": {"H83": 0.15, "O84": -0.31}, "homo_lumo_gap_eV": {"r²SCAN+rVV10": 7.2, "HSE06-D3(BJ)": 7.96}}]}, "structures": {"about": "Positions in Å of the reacting groups and the atoms that hold them, with the vacuum along +z. The minima and saddles are r²SCAN+rVV10's. The slab is periodic in its plane, so two bonded atoms may be printed a cell apart.", "the path's start": "Si41 4.24 6.76 13.69; Si48 1.25 3.93 13.75; Si49 3.61 5.09 15.19; Si52 5.05 3.19 15.00; O80 2.00 4.80 14.98; F81 3.69 5.66 16.70; F82 2.76 2.78 17.12; H83 2.14 3.44 17.45; O84 1.18 4.63 17.74; H85 1.14 4.94 16.82; H86 1.72 5.29 18.18", "the saddle": "Si41 4.19 6.63 13.79; Si48 1.23 3.96 13.69; Si49 3.50 4.96 15.47; Si52 5.09 3.19 15.01; O80 1.88 4.96 14.91; F81 3.54 6.09 16.66; F82 2.94 3.82 16.79; H83 1.75 4.46 17.31; O84 0.91 5.06 17.14; H85 1.11 5.12 16.08; H86 1.12 5.94 17.51", "the path's end": "Si41 4.18 6.60 13.81; Si48 1.19 3.95 13.64; Si49 3.51 4.90 15.54; Si52 5.13 3.17 15.02; O80 1.85 5.03 14.85; F81 3.62 6.03 16.70; F82 2.85 3.79 16.63; H83 1.11 5.25 17.58; O84 0.46 5.48 16.90; H85 1.20 5.19 15.65; H86 0.29 6.43 16.98"}, "run_times": ["relaxations with the learned potential PET-MAD and D3(BJ) (81 atoms): 66 s on 8 vCPUs (AMD EPYC).", "search for the lowest product with the learned potential PET-MAD and D3(BJ), 3 runs (83 to 86 atoms): 212 to 266 s each on 16 vCPUs (AMD EPYC).", "search for the step's paths with the learned potential PET-MAD and D3(BJ) (86 atoms): 1,134 s on 16 vCPUs (AMD EPYC).", "starts for a second search with the learned potential PET-MAD and D3(BJ) (86 atoms): 265 s on 8 vCPUs (AMD EPYC).", "searches for saddles and their ends with a learned potential, and not DFT (86 atoms): 23 s on one shared H100.", "single points on a second search's paths with the learned potential PET-MAD and D3(BJ) (86 atoms): 91 s on 4 vCPUs (Intel Xeon).", "first guesses at the step's saddles with the learned potential PET-MAD and D3(BJ) (83 atoms): 200 s on 16 vCPUs (AMD EPYC).", "relaxations with a learned potential, and not DFT (83 atoms): 40 s on one shared H100.", "checks of the proposed structures with the learned potential PET-MAD and D3(BJ) (83 atoms): 29 s on 8 vCPUs (AMD EPYC).", "search for adsorbed complexes with the learned potential PET-MAD and D3(BJ), 2 runs (86 atoms): 355 to 570 s each on 16 vCPUs (AMD EPYC).", "single points of a molecule or a capped cluster in HSE06-D3(BJ), ωB97M-V, r²SCAN+rVV10, in a triple-zeta basis, in PySCF, 8 runs (2 to 20 atoms): 10 to 174 s each on 8 vCPUs (AMD EPYC, Intel Xeon).", "CCSD(T) of a molecule or a capped cluster in a triple-zeta basis, with MP2 in a quadruple-zeta one, in PySCF, 4 runs (2 to 15 atoms): 6 to 217 s each on 8 vCPUs (AMD EPYC, Intel Xeon).", "CCSD(T) of a molecule or a capped cluster in a triple-zeta basis, with MP2 in a quadruple-zeta one, in PySCF, 4 runs (17 to 20 atoms): 286 to 831 s each on 16 vCPUs (AMD EPYC, Intel Xeon)."]}